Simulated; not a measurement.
{"formula": "KInSnCl6", "space_group": "P312", "property": "relaxed structure and formation energy", "method": {"name": "r²SCAN+rVV10", "program": "dft"}, "notes": ["A learned potential took the relaxation's first steps, and DFT finished it. No distortion of lower symmetry was looked for, except any that an order of spins or orbitals brings, so the crystal may be unstable against one.", "The values with spin–orbit coupling rest on a further run, with no atom moved. All the others leave it out.", "The hull is built from a list of measured and predicted phases of these elements, in the same method. Most of those were relaxed by a learned potential and then loosely by DFT, which in a few left the potential's cell as it was.", "The formation energy is relative to bcc K, fcc In, grey Sn and Cl₂ molecules.", "Our list of phases has no other structure of this formula, so none was compared.", "The gap of a halide in r²SCAN+rVV10 is typically 25 to 35% too narrow, by our tests."], "values": {"formation_energy_eV_per_atom": -1.55, "energy_above_hull_meV_per_atom": 38, "cohesive_energy_eV_per_atom": 3.21, "band_gap_eV": 2.97, "gap_is_direct": false, "least_direct_gap_eV": 3.33, "density_g_per_cm3": 2.94, "volume_Å3_per_atom": 30.44, "magnetic_order": "none", "formation_energy_with_spin_orbit_eV_per_atom": -1.545, "band_gap_with_spin_orbit_eV": 2.96, "least_direct_gap_with_spin_orbit_eV": 3.32, "dimensions_of_bonding": 3, "is_polar": false, "nearest_neighbours_Å": {"In–Cl": 2.53, "Sn–Cl": 2.84, "K–Cl": 3.1}, "neighbours": {"K": "6 Cl at 3.10 Å [KCl₆ octahedron, angles 83 to 94°]", "In": "6 Cl at 2.53 Å [InCl₆ octahedron]", "Sn": "6 Cl at 2.84 Å [SnCl₆ octahedron, angles 76 to 96°]", "Cl": "1 In at 2.53 Å, 1 Sn at 2.84 Å and 1 K at 3.10 Å"}, "lowest_mixture_of_other_formulas": [{"formula": "KSn2Cl5", "space_group": "I4/mcm", "share_of_atoms": 0.444, "formation_energy_eV_per_atom": -1.514, "structure_is_from": "the Materials Project"}, {"formula": "InCl3", "space_group": "C2/m", "share_of_atoms": 0.37, "formation_energy_eV_per_atom": -1.461, "structure_is_by_analogy": true}, {"formula": "K3InCl6", "space_group": "P2_1/c", "share_of_atoms": 0.185, "formation_energy_eV_per_atom": -2.017, "structure_is_from": "the Materials Project"}], "energy_above_that_mixture_meV_per_atom": 38}, "structure": {"cell": {"a": 7.033, "c": 6.395}, "sites": [["K", "1a", 0, 0, 0], ["In", "1d", "1/3", "2/3", 0.5], ["Sn", "1f", "2/3", "1/3", 0.5], ["Cl", "6l", 0.0331, 0.3814, 0.2698]], "relaxed_in": "r²SCAN+rVV10", "before_relaxation": {"source": "a calculated one from the Alexandria database", "space_group": "P312", "cell": {"a": 7.126, "c": 6.77}, "sites": [["K", "1a", 0, 0, 0], ["In", "1d", "1/3", "2/3", 0.5], ["Sn", "1f", "2/3", "1/3", 0.5], ["Cl", "6l", 0.0325, 0.3822, 0.2801]]}}, "notes_on_the_results": {"notes": ["Through its 6 Cl, In shares edges with 3 Sn. Through its 6 Cl, Sn shares edges with 3 In. That count leaves out K.", "No moments survive from a start with parallel spins.", "The band gap is indirect, from a point near k = (0.67, −0.33, 0.22) to Γ. The least direct gap lies at a point near k = (0.17, 0, 0). Here k is in the reciprocal axes of the conventional cell."], "on_the_method": {"known_error": "On compounds with a large volume per atom in our tests, it missed measured formation enthalpies by 0.06 eV per atom and volumes by 1.7% on average. Its competing phases and elements may have used any of our builds. Put on one zero, their energies agreed within 0.13 meV per atom in nine of ten, but about one magnetic run in fifty ended in another state."}}, "run_times": {"relaxation_and_ground_state": ["The learned potential PET-MAD, first guess at the structure, which DFT may not use (9 atoms): 11 s on 4 vCPUs (Intel Xeon).", "r²SCAN+rVV10 single point, 3 runs (9 atoms): from 5 s (3×3×3 k-mesh) to 16 s (4×4×4 k-mesh, spin-polarised) on 4 vCPUs, summing to 33 s.", "r²SCAN+rVV10 relaxation (9 atoms, 4×4×4 k-mesh, 6 steps): 17 s on 4 vCPUs (Intel Xeon).", "r²SCAN+rVV10 single point with band energies, 2 runs (9 atoms, 4×4×4 k-mesh): 12 s (bands at 27 k-points) and 15 s (bands at 49 k-points) on 4 vCPUs (Intel Xeon).", "r²SCAN+rVV10+SOC single point with band energies (9 atoms, 3×3×3 k-mesh, bands at 12 k-points): 8 s on 16 vCPUs (AMD EPYC).", "Together these used 8.0 vCPU-minutes."]}}